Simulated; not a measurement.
{"formula": "La2CoS", "space_group": "Cmcm", "property": "magnetocrystalline anisotropy and orbital moments", "method": {"name": "r²SCAN with spin–orbit coupling, in the projected form, by second variation, summed by tetrahedra", "program": "dft", "known_error": "On 20 ferromagnetic metals in our tests, given their measured structures and orders, it had the measured easy direction for 16 and the anisotropy constant within a factor of two for 10, but another order can reverse its sign. r²SCAN has no unique form for spins that can tilt. On 60 random magnets with small cells, in the DFT code but with smearing, older PAW data and coarser k-meshes, the spin–orbit part in its multicollinear form, which we trust less, differed from the projected form's by a median of 21%, and had the other sign for 6. In the projected form, second variation came within 10% of self-consistent runs for 56 of the 58 of those that had both."}, "notes": ["The anisotropy is for 0 K, and includes the dipolar energy. We haven't tested the orbital moments against measurements.", "An element's sites are numbered as they come in the structure.", "The remaining notes are on the crystal's structure and ground state.", "r²SCAN+rVV10 can give a metal moments that are too large, or that the real one lacks, and can choose the wrong order."], "values": {"anisotropy_constant_MJ_per_m3": 0.24, "anisotropy_energy_meV_per_magnetic_atom": 0.15, "easy_axis": "a", "hard_axis": "b", "direction_is_clear_of_the_k_point_error": true, "orbital_moments_μB": {"spins along a": {"La2": -0.01, "Co": 0.071}, "spins along c": {"La2": -0.01, "Co": 0.072}}}, "structure": {"cell": {"a": 4.146, "b": 24.284, "c": 4.063}, "sites": [["La", "4c", 0, 0.0667, 0.25], ["La", "4c", 0, 0.3099, 0.25], ["Co", "4c", 0, 0.4786, 0.25], ["S", "4c", 0, 0.1899, 0.25]], "relaxed_in": "r²SCAN+rVV10", "starting_structure": "a calculated one from the Alexandria database"}, "ground_state": {"method": "r²SCAN+rVV10", "program": "dft", "energy_above_hull_meV_per_atom": 80, "magnetic_order": "antiferromagnetic"}, "notes_on_the_results": {"notes": ["In the calculated order, spins are parallel out to 4.06 Å, and opposed in all of the Co–Co pairs at 4.15 Å and in all at 4.73 Å. The real crystal's pattern can be another.", "Spin–orbit coupling is added to the collinear state by second variation. In r²SCAN the spin moments within atomic spheres are La2 ±0.05, Co ±1.62 μB.", "The easiest direction is a. Spins along c cost 0.152 meV per magnetic atom more, and along b, the hardest, 0.499. The barrier between the first two is K = 0.238 MJ/m³, to within about 0.016 from the k-points and how they are summed. The order has less symmetry than the crystal, and this is for the domain whose spins are reversed by the shortest step along [1 −1 0] and kept by that along [110].", "In meV per magnetic atom, the energy along c less that along a is made of +0.162 from spin–orbit coupling in second variation with smearing, +0.020 from removing the smearing and −0.030 from the dipolar fields between the atoms (without a sample's shape). Half the change in each element's spin–orbit energy is La +0.223, Co −0.069, S +0.001. That splits what two elements cause together equally between them, and would add up to the first part if second order were exact.", "Orbital moments are means over a site's atoms, projected on orthogonalised (Löwdin) atomic orbitals, in second variation, and positive where parallel to the atom's spin.", "The dipolar part is summed over the spin density of the run without spin–orbit coupling. It leaves out each atom's field on itself, taking an atom to be all the points that lie nearest to it. With touching spheres as the atoms, it would be −0.035 meV per magnetic atom, in place of −0.030.", "In its projected form, r²SCAN sees the spin density only along the direction that is being tested, so a tilt of the spins away from that direction has no exchange field.", "The finest k-mesh has 864 points. The directions' energies are summed on it by tetrahedra, which have no smearing but converge more slowly with the k-mesh. The density, the spin and orbital moments and the elements' shares have a Gaussian smearing of 0.1 eV. The PAW data and the cutoff, of 561 eV, are the defaults of the DFT code."]}, "run_times": {"this_property": ["r²SCAN single point (16 atoms, 108 k-points, spin-polarised): 3.1 min on 8 vCPUs (Intel Xeon).", "NumPy and SciPy, dipolar sum over the spin density: 18 s on 8 vCPUs (Intel Xeon).", "r²SCAN single point with force-theorem magnetic anisotropy, continued from the converged state (16 atoms, 108 k-points, 864-point k-mesh for the non-self-consistent bands, spin-polarised): 43 min on 8 vCPUs (Intel Xeon).", "Together these used 6.2 vCPU-hours."]}}